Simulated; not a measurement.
{"formula": "KGe2VCl8", "space_group": "P-1", "property": "relaxed structure and formation energy", "method": {"name": "r²SCAN+U+rVV10 (U = 1 eV on V)", "program": "dft", "known_error": "On oxides and halides with a U in our tests, it missed measured formation enthalpies by 0.03 eV per atom and volumes by 2% on average. Its competing phases and elements may have used any of our builds. Put on one zero, their energies agreed within 0.13 meV per atom in nine of ten, but about one magnetic run in fifty ended in another state."}, "notes": ["A learned potential took the relaxation's first steps, and DFT finished it. No distortion of lower symmetry was looked for, except any that an order of spins or orbitals brings, so the crystal may be unstable against one.", "The hull is built from a list of measured and predicted phases of these elements, in the same method. Most of those were relaxed by a learned potential and then loosely by DFT, which in a few left the potential's cell as it was.", "The energies of the metals with a U, and of O₂, F₂ and Cl₂, each have a shift that is fitted to measured formation enthalpies.", "A label such as Cl1 counts that element's sites, in the structure's order.", "Our list of phases has no other structure of this formula, so none was compared.", "In our tests on five chlorides and bromides, the gap in r²SCAN with a U was up to 1.5 eV too narrow.", "r²SCAN+U+rVV10 can choose the wrong magnetic order, or give one to a crystal that really has none."], "caution": "Some of these results are doubtful; see the notes after them.", "values": {"formation_energy_eV_per_atom": -1.297, "energy_above_hull_meV_per_atom": 57, "band_gap_eV": 1.11, "gap_is_direct": false, "least_direct_gap_eV": 1.17, "density_g_per_cm3": 2.83, "volume_Å3_per_atom": 25.36, "magnetic_order": "ferromagnetic", "kind_of_order_is_decided_in_this_method": false, "net_moment_μB_per_formula_unit": 2.0, "dimensions_of_bonding": 3, "is_polar": false, "nearest_neighbours_Å": {"Ge–Cl": 2.24, "V–Cl": 2.35, "K–Cl": 3.2}, "neighbours": {"K": "10 Cl at 3.20 to 3.82 Å [2 more Cl at 4.06 Å]", "Ge": "4 Cl (1 at 2.24 and 3 at 2.57 to 2.76 Å) [GeCl₄, with angles of 88 to 128°]", "V": "6 Cl (2 at 2.35, 2 at 2.37 and 2 at 2.44 Å) [VCl₆ octahedron]", "Cl1, Cl2 and Cl4": "1 V at 2.35 to 2.44 Å, 1 Ge at 2.57 to 2.76 Å (V–Cl–Ge 103 to 108°) and 1 K at 3.20 to 3.32 Å", "Cl3": "1 Ge at 2.24 Å and 2 K at 3.64 and 3.82 Å"}, "shortest_distances_of_other_pairs_Å": {"Ge–V": 3.94}, "lowest_mixture_of_other_formulas": [{"formula": "KGeCl3", "space_group": "P2_1/m", "share_of_atoms": 0.417, "formation_energy_eV_per_atom": -1.477, "structure_is_by_analogy": true}, {"formula": "GeCl4", "space_group": "P2_1/c", "share_of_atoms": 0.312, "formation_energy_eV_per_atom": -1.065, "structure_is_from": "the Materials Project"}, {"formula": "VCl2", "space_group": "P-3m1", "share_of_atoms": 0.25, "formation_energy_eV_per_atom": -1.623, "structure_is_from": "the Materials Project"}, {"formula": "Ge", "share_of_atoms": 0.021}], "energy_above_that_mixture_meV_per_atom": 57}, "structure": {"cell": {"a": 6.398, "b": 6.88, "c": 8.07, "alpha": 90.82, "beta": 90.56, "gamma": 121.03}, "sites": [["K", "1a", 0, 0, 0], ["Ge", "2i", 0.3302, 0.6652, 0.6662], ["V", "1b", 0, 0, 0.5], ["Cl", "2i", 0.0624, 0.7616, 0.319], ["Cl", "2i", 0.263, 0.325, 0.3296], ["Cl", "2i", 0.3401, 0.6819, 0.9442], ["Cl", "2i", 0.3337, 0.0682, 0.6685]], "relaxed_in": "r²SCAN+U+rVV10 (U = 1 eV on V)", "before_relaxation": {"source": "a calculated one from the Alexandria database", "space_group": "P-1", "cell": {"a": 6.258, "b": 7.292, "c": 8.39, "alpha": 92.64, "beta": 91.76, "gamma": 112.19}, "sites": [["K", "1a", 0, 0, 0], ["Ge", "2i", 0.3163, 0.6721, 0.6658], ["V", "1b", 0, 0, 0.5], ["Cl", "2i", 0.0423, 0.7563, 0.3302], ["Cl", "2i", 0.2483, 0.2566, 0.3357], ["Cl", "2i", 0.3244, 0.6812, 0.9365], ["Cl", "2i", 0.3288, 0.02, 0.6704]]}}, "notes_on_the_results": {"notes": ["Another state ties with parallel spins, which are shown by convention.", "The crystal's relaxation moved far from the starting structure.", "Through its 4 Cl, Ge shares corners with 3 V. Through its 6 Cl, V shares corners with 6 Ge. That count leaves out K.", "The crystal's strongest bonds, judged by their lengths, formed layers before its relaxation, and now form a three-dimensional network. A bond that joins them, Ge–Cl, has shortened from 3.08 to 2.71 Å.", "The formation energy is relative to bcc K, diamond Ge, V's fitted energy and Cl₂'s fitted energy.", "The magnetic order is undecided, since the lowest states are too close to rank with confidence.", "The gap depends on the order: in r²SCAN+U+rVV10 and on the same k-points, another state, with opposed spins and no net moment, has a gap that is 0.24 eV wider.", "Occupations of the d shells' natural orbitals, out of 1 for each spin, with U = 1 eV on V: V, majority 0.99 × 2, 0.34, 0.24, 0.16 and minority 0.25, 0.21, 0.10, 0.07, 0.06.", "The electrons with a U may settle in several states, and this is the lowest that a search found in this cell.", "The band gap is indirect, from the zone-boundary point k = (0.5, 0, −0.5) to Γ. Both edges of the gap belong to the majority spin. The least direct gap within one spin lies at the zone-boundary point k = (0.5, 0, −0.5). Here k is in the reciprocal axes of the conventional cell."]}, "run_times": {"relaxation_and_ground_state": ["The learned potential PET-OMat, first guess at the structure, which DFT may not use (12 atoms): 9 s on 4 vCPUs (Intel Xeon).", "r²SCAN+U+rVV10 single point, 21 runs (spin-polarised): from 5 s (12 atoms, 3×3×3 k-mesh, light settings) to 40 s (24 atoms, 40 k-points, light settings) on 16 vCPUs, summing to 6.2 min.", "r²SCAN+U+rVV10 single point (12 atoms, 48 k-points, light settings): 12 s on 4 vCPUs (Intel Xeon).", "r²SCAN+U+rVV10 search for the lowest filling of the orbitals, 2 runs (12 atoms, spin-polarised, light settings): 39 s (12 k-points) and 2.4 min (8 k-points) on 4 vCPUs (Intel Xeon).", "r²SCAN+U+rVV10 relaxation, 5 runs (spin-polarised): from 24 s (12 atoms, 48 k-points, 2 steps) to 52 s (24 atoms, 72 k-points, 2 steps) on 16 vCPUs, summing to 3.1 min.", "r²SCAN+U+rVV10 single point with band energies, 2 runs (12 atoms, 144 k-points, spin-polarised): 38 s (bands at 125 k-points) and 43 s (bands at 39 k-points) on 16 vCPUs (Intel Xeon).", "Together these used 3.1 vCPU-hours."]}}